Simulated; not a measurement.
{"formula": "LiZnPO4", "space_group": "Cc", "property": "the electronic and static permittivities, Born charges and optical vibrations at Γ", "method": {"name": "the dielectric response, starting from the crystal as relaxed in RPBE", "program": "our DFT code", "run_in": "RPBE", "as_run": ["Our DFT code calculated the response to a field and the vibrations at Γ by perturbation theory in RPBE, for the relaxed crystal."], "by_quantity": ["birefringence: RPBE, of the electrons alone, at long wavelengths; in size", "refractive index: RPBE, of the electrons alone, at long wavelengths"], "in_general": "Perturbation theory gives the electronic permittivity and, except in most magnets, the Born charges. Where it can't take the ground state's functional, another stands in. Harmonic vibrations give the ions' part. Against measurements, r²SCAN's electronic permittivity was typically 5% off (HSE06's 2%), at worst 31% high or 66% low, and the top frequency 3%. Across 120 crystals, r²SCAN's static permittivity was typically 4% off below 20, and 21% above. Our DFT code gives the electrons' response and force constants. A repeat uses VASP. Our own scripts take slopes where runs give only forces or Berry phases, impose symmetry and sum rules, find the modes, and apply Gonze and Lee's formulas."}, "notes": ["Our DFT code calculated the response to a field and the vibrations at Γ by perturbation theory in RPBE, for the relaxed crystal."], "structure": {"cell": {"a": 17.731, "b": 10.027, "c": 17.635, "beta": 110.95}, "sites": [["Li", "4a", 0, 0.0257, 0], ["Li", "4a", 0.0271, 0.4461, 0.4983], ["Li", "4a", 0.0325, 0.3147, 0.7479], ["Li", "4a", 0.0631, 0.2164, 0.2498], ["Li", "4a", 0.2462, 0.278, 0.9977], ["Li", "4a", 0.2801, 0.1992, 0.4988], ["Li", "4a", 0.2829, 0.065, 0.7486], ["Li", "4a", 0.3126, 0.4652, 0.2495], ["Zn", "4a", 0.1228, 0.2187, 0.6228], ["Zn", "4a", 0.1534, 0.3102, 0.1233], ["Zn", "4a", 0.1589, 0.4446, 0.3735], ["Zn", "4a", 0.1826, 0.0276, 0.8723], ["Zn", "4a", 0.3733, 0.0304, 0.1226], ["Zn", "4a", 0.4026, 0.4375, 0.6236], ["Zn", "4a", 0.4064, 0.3024, 0.8733], ["Zn", "4a", 0.4358, 0.2205, 0.3738], ["P", "4a", 0.191, 0.0261, 0.0609], ["P", "4a", 0.2163, 0.4455, 0.5618], ["P", "4a", 0.2178, 0.3037, 0.8105], ["P", "4a", 0.2459, 0.2215, 0.3119], ["P", "4a", 0.4389, 0.2772, 0.0607], ["P", "4a", 0.468, 0.1962, 0.5624], ["P", "4a", 0.4698, 0.0542, 0.8106], ["P", "4a", 0.4939, 0.4729, 0.312], ["O", "4a", 0.0059, 0.181, 0.8245], ["O", "4a", 0.0166, 0.2562, 0.6359], ["O", "4a", 0.0433, 0.3951, 0.077], ["O", "4a", 0.0481, 0.3616, 0.3256], ["O", "4a", 0.0713, 0.0331, 0.3022], ["O", "4a", 0.1152, 0.0383, 0.5716], ["O", "4a", 0.1399, 0.358, 0.5497], ["O", "4a", 0.1455, 0.4017, 0.7955], ["O", "4a", 0.1694, 0.2556, 0.2358], ["O", "4a", 0.1764, 0.1797, 0.0482], ["O", "4a", 0.199, 0.4678, 0.9833], ["O", "4a", 0.208, 0.0338, 0.4867], ["O", "4a", 0.2016, 0.2098, 0.7356], ["O", "4a", 0.2276, 0.2127, 0.8858], ["O", "4a", 0.2336, 0.4575, 0.1356], ["O", "4a", 0.2318, 0.2846, 0.3872], ["O", "4a", 0.2556, 0.0673, 0.3245], ["O", "4a", 0.2677, -0.0039, 0.1378], ["O", "4a", 0.2919, 0.3547, 0.5765], ["O", "4a", 0.2967, 0.3866, 0.8263], ["O", "4a", 0.3235, 0.2789, 0.3013], ["O", "4a", 0.3636, 0.213, 0.0725], ["O", "4a", 0.3913, 0.1086, 0.5487], ["O", "4a", 0.3965, 0.1502, 0.796], ["O", "4a", 0.4179, 0.495, 0.7352], ["O", "4a", 0.4262, 0.4314, 0.0495], ["O", "4a", 0.4525, 0.2202, 0.9838], ["O", "4a", 0.4529, 0.0397, 0.2355], ["O", "4a", 0.4534, 0.2866, 0.486], ["O", "4a", 0.4823, 0.0358, 0.387], ["O", "4a", 0.4774, 0.4647, 0.8861], ["O", "4a", 0.4837, 0.2911, 0.6371]], "relaxed_in": "RPBE", "starting_structure": "a measured one from the Crystallography Open Database"}, "values": {"electronic_permittivity": 2.62, "static_permittivity": 6.2, "refractive_index": 1.619, "birefringence": 0.011, "lowest_optical_vibration_at_Γ_in_cm⁻¹": 50, "highest_vibration_at_Γ_without_the_longitudinal_shift_in_cm⁻¹": 1062, "highest_vibration_at_Γ_with_the_longitudinal_shift_in_cm⁻¹": 1072}, "notes_on_the_results": {"notes": ["Electronic permittivity ε∞, with the ions held: 2.62 along b, and from 2.60 to 2.64 in the plane of a and c, with a mean of 2.62. Well below the gap and above the vibrations, the mean gives a refractive index of 1.619, and the birefringence is 0.011.", "Born charges in e, as means over directions, with their range over an element's sites: Li +1.09 to +1.10, Zn +2.16 to +2.17, P +3.22 to +3.25, O −1.65 to −1.60.", "Static permittivity, with the ions free and the cell held: 6.30 along b, and from 5.96 to 6.49 in the plane of a and c, with a mean of 6.25. Of the 3.63 that the ions add to the mean, 0.21 comes from the vibration at 187 cm⁻¹ (kinetic energy 53% O and 35% Zn). The lowest vibration that adds 0.1 or more is at 155 cm⁻¹ (62% O and 28% Zn), and adds 0.15. The polar vibrations' mean frequency, weighted by what each adds and taken over inverse squares, is 245 cm⁻¹. That leaves out those under 115 cm⁻¹, which together add only 0.10.", "Optical vibrations at Γ, without the longitudinal shift, run from 50 to 1062 cm⁻¹, and number 333. The lowest one's kinetic energy is 44% Zn, 35% O and 17% P, and the highest one's 56% O and 43% P. With the field that a long polar wave brings, the highest frequency in any direction is 1072 cm⁻¹."]}, "run_times": {"this_calculation": ["Our DFT code, RPBE DFPT Γ-point phonons, permittivity and Born charges with their ground state (112 atoms, 9 k-points, further k-points of its own for the field's response): 28 min on 16 vCPUs (AMD EPYC)."]}}